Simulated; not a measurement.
{"subject": "Segregation of W in place of Co to the coincidence interface of Si-terminated CoSi2(111) with Ru(0001)", "series": ["Guests in place of Co at the coincidence interface of Si-terminated CoSi2(111) with Ru(0001), in which the guest changes", "W in place of Co at the interfaces of CoSi2 (fluorite), in which the other material or the faces that meet changes"], "method": "Plane-wave PAW r²SCAN, at a cutoff of 510 eV, with no spin–orbit coupling, zero-point energy or entropy. The periodic cell has 157 sites and one guest for every 0.86 nm² of the interface, 9.9 Å from its images. Its size is fixed, and its second interface, whose atoms are held, is 15.3 Å away across the CoSi2. The learned potential PET-MAD proposed forms at the interface from 30 starts. r²SCAN relaxed 4 of those forms, mostly the likeliest to be lowest. The perfect crystal, in a cell of 96 sites, was searched likewise. Throughout, the perfect crystal included, the guest replaces one Co atom. It may prefer another sort of site, which isn't compared here. A guest beside a vacancy wasn't tried, and a large one may lie lower there. Nor was it tried on the sites of the Ru or inside that, where it may lie lower. Relaxations ran to 0.015 eV/Å, looser than the program's default, on 4 k-points with a Gaussian smearing of 0.25 eV. Each energy is a single point on 27 k-points, at a smearing of 0.15 eV, with a search for lower electronic states, extrapolated to no smearing. In those the program solves a few k-points and interpolates to the rest, which isn't its default, and the search's trials take a coarser mesh. The other cells' meshes are about as dense. The other methods are such single points on r²SCAN's lowest structures, scaled to their own volume of CoSi2: PBEsol (390 eV, lengths × 0.9993) and RPBE (390 eV, lengths × 1.0144). Neighbours are an element's atoms up to 1.25 times as far as its nearest. A segregation energy is a form's energy less that of the guest's lowest form in the perfect crystal, so a negative one means that the interface binds it. Whether the guest would dissolve or precipitate isn't tested.", "known_errors": "In our tests on 6 cases at interfaces, twice the area moved the lowest segregation energy by 0.04 eV on average (8% of the mean size, and at most 0.11 eV), and the change in the work of separation by 0.07 eV on average (8% of the mean size, and at most 0.18 eV). Harder searches on other potentials found a form over 0.05 eV lower, in the bulk or at the interface, in none of 20 random cases, and on the faces in 4 of 20. None of those tests had a compound wire or SiO2. ", "lab_check": "Too few measurements could be compared to pass or fail our segregation energies at interfaces. Against the only one, a loosely measured enthalpy at Al's interface with Al₂O₃, r²SCAN bound the guest too weakly, by 57% of the measured size.", "clean_interface": {"method": "r²SCAN", "surface_cells_of_wire_and_partner": [7, 13], "angle_between_their_shortest_lattice_vectors_deg": 5.2, "wire_strain_percent": 0, "partner_principal_strains_percent": [2.0, 2.0], "wire_thickness_A": 15.3, "partner_thickness_A": 8.5, "wire_atoms_in_a_full_layer": 21, "wire_atoms_added_at_the_interface": 0, "wires_outer_layers": [{"atoms": 21, "spacing_from_the_partners_first_layer_A": 2.6}], "pairs_across_the_interface": {"Co-Ru": {"shortest_A": 2.7, "within_3.26_A": {"pairs_per_nm2": 17.5, "mean_A": 2.77}}, "Si-Ru": {"shortest_A": 2.28, "within_3.08_A": {"pairs_per_nm2": 29.2, "mean_A": 2.61}}}, "a_layer_of_the_wire": "It has 3 planes, over which its values are means. The outermost plane is 1.89 Å from the partner's first layer.", "work_of_separation_J_m2": 3.85, "work_of_parting_one_layer_within_the_wire_J_m2": 3.13, "found_by": "learned potentials' searches over translations and the number of the wire's formula units, with the lowest forms relaxed in r²SCAN. The orientation and termination were chosen, and the interface was kept sharp."}, "in_the_perfect_crystal": [{"form": "off its site, with one Co site left empty 2.6 Å away", "r²SCAN": {"site_without_the_guest": {"neighbours": "8 Si at a mean 2.30 Å", "Voronoi_volume_A3": 10.6}, "guest_off_that_site_A": 2.56, "guest_to_neighbours_A": {"Si": [2.42, 2.42, 2.42, 2.42, 2.52, 2.52, 2.52, 2.52], "Co": [2.68, 2.68, 2.68, 2.68, 2.69]}, "guest_Voronoi_volume_A3": 11.5, "largest_move_of_the_host_A": 0.19, "guest_Bader_charge_e": 0.12}}], "at_the_interface": [{"form": "in place of Co, 1.3 Å from the plane (the roomiest site)", "such_places_per_nm2": 1.17, "r²SCAN": {"site_without_the_guest": {"neighbours": "7 Si at a mean 2.44 Å and 3 Ru at a mean 2.82 Å", "Voronoi_volume_A3": 12.8}, "guest_to_neighbours_A": {"Si": [2.55, 2.55, 2.55, 2.57, 2.57, 2.57, 2.67], "Ru": [2.78, 2.78, 2.78]}, "guest_Voronoi_volume_A3": 14.5, "largest_move_of_the_host_A": 0.24, "guest_Bader_charge_e": 0.3, "segregation_energy_eV": -1.93}}, {"form": "in place of Co, 1.4 Å from the plane", "such_places_per_nm2": 3.5, "r²SCAN": {"site_without_the_guest": {"neighbours": "7 Si at a mean 2.35 Å and 3 Ru at a mean 2.77 Å", "Voronoi_volume_A3": 11.2}, "guest_off_that_site_A": 0.32, "guest_to_neighbours_A": {"Si": [2.39, 2.48, 2.5, 2.51, 2.62, 2.68, 2.74], "Ru": [2.71, 2.79, 2.8], "Co": [3.12, 3.16]}, "guest_Voronoi_volume_A3": 13.6, "largest_move_of_the_host_A": 0.45, "guest_Bader_charge_e": 0.18, "segregation_energy_eV": -1.39}}, {"form": "in place of Co, 1.2 Å from the plane (the tightest site)", "such_places_per_nm2": 3.5, "r²SCAN": {"site_without_the_guest": {"neighbours": "7 Si at a mean 2.26 Å and 1 Ru at a mean 2.73 Å", "Voronoi_volume_A3": 10.6}, "guest_off_that_site_A": 0.99, "guest_to_neighbours_A": {"Si": [2.47, 2.49, 2.53, 2.54, 2.57, 2.58, 2.71], "Ru": [2.58, 2.79, 2.92], "Co": [3.2, 3.94, 3.99]}, "guest_Voronoi_volume_A3": 14.0, "largest_move_of_the_host_A": 1.01, "guest_Bader_charge_e": 0.27, "segregation_energy_eV": -1.06}}], "lowest_form": {"segregation_energy_eV": {"r²SCAN": -1.93, "PBEsol": -1.9, "RPBE": -1.88}, "agreement": "The methods agree on the sign. In r²SCAN, PBEsol and RPBE the interface binds the guest. They span 0.05 eV, or 3% of the largest."}, "cohesion": {"method": "The cell is parted between its two materials by 13 Å of vacuum, with a dipole correction, and relaxed. The change in the work of separation is the guest's energy on the faces less that in its lowest form at the interface (Rice and Wang's measure), so a positive one strengthens it and a negative one embrittles it. This is ideal brittle parting, with no plasticity, and it matters only as far as the guest gathers there. r²SCAN relaxed 5 of the potential's forms on the faces. The two materials stay joined at the cell's second interface.", "lab_check": "This sort missed its lab check, of the sign of a guest's effect on adhesion. With the guest in the lowest form that counted on either face, r²SCAN (in some cases r²SCAN+rVV10) had the right sign in 12 of 13 cases where it lowers a measured adhesion, and in 6 of 11 where it raises one (3 of 11 before we found values on oxides' faces unsound, and stopped counting them). With the guest kept on the wire's face those were 9 of 13 and 9 of 11. Most of the measurements are loose, and a bare face can be far more reactive than a real one.", "with_the_guest_on_the_face_of_the_wire": {"form": "in place of Co, 0.2 Å beneath the outermost plane of the face of CoSi2", "r²SCAN": {"site_without_the_guest": {"neighbours": "7 Si at a mean 2.28 Å"}, "guest_off_that_site_A": 0.65, "guest_to_neighbours_A": {"Si": [2.38, 2.42, 2.43, 2.52, 2.62, 2.64, 2.66], "Co": [3.17, 3.2, 3.93, 3.96]}, "largest_move_of_the_host_A": 0.54, "guest_Bader_charge_e": -0.01, "change_in_work_function_eV": -0.24, "segregation_energy_eV": -0.82}, "change_in_work_of_separation_eV_per_guest": {"r²SCAN": 1.12, "PBEsol": 1.29, "RPBE": 1.24}, "at_this_coverage": {"r²SCAN": {"J_m2": 0.21, "percent_of_the_clean_work": 5.4}}, "agreement": "The methods agree on the sign. In r²SCAN, PBEsol and RPBE it raises the work of separation of the interface. They span 0.17 eV, or 13% of the largest."}, "with_the_guest_on_the_face_of_the_other_material": {"form": "1.6 Å beyond the outermost plane of the face of Ru, with one Co site left empty on the other face", "r²SCAN": {"site_without_the_guest": {"neighbours": "7 Si at a mean 2.29 Å"}, "guest_to_neighbours_A": {"Ru": [2.33, 2.33, 2.34]}, "largest_move_of_the_host_A": 0.17, "guest_Bader_charge_e": 0.5, "change_in_work_function_eV": -0.6, "segregation_energy_eV": 0.17}, "change_in_work_of_separation_eV_per_guest": {"r²SCAN": 2.11, "PBEsol": 2.25, "RPBE": 2.16}, "at_this_coverage": {"r²SCAN": {"J_m2": 0.39, "percent_of_the_clean_work": 10.3}}, "agreement": "The methods agree on the sign. In r²SCAN, PBEsol and RPBE it raises the work of this parting, which isn't the easiest. They span 0.14 eV, or 6% of the largest."}, "notes_on_the_results": {"doubts": ["The clean CoSi2 parts more easily within itself, so this isn't where the joint would break, and its own atoms may also gain by staying on the other face."]}}, "structure": {"about": "The lowest form at the interface, relaxed in r²SCAN, in Å, from the guest outwards. The interface is normal to z.", "cell": [[9.396, 3.255, 0.0], [-7.517, 6.51, 0.0], [5.638, -1.085, 23.791]], "atoms": "W 0.00 0.00 0.00; Si -2.08 -1.44 0.27; Si -0.20 2.53 0.27; Si 2.29 -1.09 0.27; Si -1.86 1.22 -1.28; Si -0.12 -2.22 -1.28; Si 1.99 1.01 -1.27; Si 0.00 0.00 -2.67; Ru -1.21 -0.89 2.34; Ru 1.38 -0.60 2.34; Ru -0.16 1.50 2.34; Co -3.71 0.13 -0.25; Co 1.75 -3.28 -0.25; Co 1.98 3.16 -0.25; Ru -2.91 1.25 2.21; Ru 0.38 -3.15 2.21; Ru 2.55 1.90 2.21; Co -2.10 -3.41 -0.74; Co -1.90 3.52 -0.74; Co 4.00 -0.11 -0.74; Co -1.87 1.07 -3.55; Co 0.02 -2.15 -3.55; Co 1.86 1.09 -3.55; Si -3.61 2.41 0.25; Si -0.28 -4.34 0.25; Si 3.90 1.93 0.25; Si -3.75 -2.00 -1.40; Si 3.61 -2.25 -1.40; Si 0.15 4.26 -1.40; Ru 4.07 -0.35 2.06; Si -3.73 0.06 -2.72; Si 1.82 -3.27 -2.71; Si 1.92 3.21 -2.71; Ru 0.17 -1.64 4.33; Ru -1.50 0.68 4.33; Ru 1.34 0.97 4.33; Ru -3.99 -1.11 2.16; Ru 1.04 4.02 2.16; Ru 2.97 -2.90 2.16; Si -1.87 3.26 -2.95; Si -1.88 -3.25 -2.95; Si 3.76 0.00 -2.95; Si -1.85 -1.06 -4.35; Si 1.85 -1.07 -4.35; Si 0.01 2.14 -4.36; Ru -2.64 -1.89 4.26; Ru -0.31 3.24 4.26; Ru 2.97 -1.34 4.25; Co -3.76 -2.12 -3.63; Co 0.05 4.31 -3.63; Co 3.72 -2.20 -3.63; Si 5.64 -1.08 0.48; Si -5.63 1.09 -1.16; Ru -5.63 1.09 1.57; Ru -3.05 2.92 4.22; Ru -1.00 -4.10 4.22; Ru 4.06 1.18 4.23; Ru -4.24 0.42 4.26; Ru 1.77 -3.88 4.26; Ru 2.49 3.47 4.26; Si -3.77 2.14 -4.33; Si -1.87 1.08 -5.86; Si 0.00 -2.17 -5.86; Si 1.88 1.08 -5.86; Ru -1.33 -0.96 6.26; Ru 1.51 -0.67 6.26; Ru -0.17 1.64 6.26; Co -5.63 1.09 -3.45; Ru 5.79 -2.81 2.06; Co -1.87 -1.07 -6.65; Co 1.87 -1.09 -6.65; Co 0.01 2.16 -6.66; Ru 5.64 -1.08 4.19; Ru -2.95 1.33 6.35; Ru 0.33 -3.22 6.35; Ru 2.63 1.90 6.35; Si -5.66 -1.05 -4.33; Si 5.64 -1.08 -4.37; Si -3.75 -2.16 -5.91; Si 0.01 4.33 -5.91; Si 3.75 -2.17 -5.91; Ru 7.06 -0.09 2.06; Si 0.00 0.00 -7.44; Ru 4.25 -0.42 6.34; Ru 3.05 -2.92 6.38; Co -3.77 2.16 -6.61; Si -5.64 1.09 -5.81; Si -1.86 -3.25 -7.36; Si -1.88 3.25 -7.36; Si 3.76 0.01 -7.36; Si -3.76 0.01 -7.42; Ru -1.36 0.60 8.27; Ru 0.17 -1.49 8.27; Ru 1.21 0.89 8.27; Ru 5.35 2.08 6.38; Ru -5.63 1.09 6.42; Co -5.64 -1.06 -6.61; Co 5.64 -1.08 -6.64; Si -7.48 2.18 -4.33; Ru -2.53 -1.90 8.38; Ru -0.37 3.15 8.38; Ru 2.91 -1.25 8.38; Ru 5.76 -2.62 6.34; Si -1.88 -1.04 -8.94; Si 1.85 -1.11 -8.94; Si 0.04 2.15 -8.94; Ru 6.91 -0.21 6.34; Ru 4.00 1.13 8.42; Ru -4.12 0.39 8.53; Ru 1.73 -3.76 8.53; Ru 2.40 3.38 8.53; Co 0.00 0.00 -9.76; Si -5.64 3.25 -7.42; Si -3.78 2.17 -8.90; Ru 4.54 -3.61 8.42; Co -7.50 2.16 -6.61; Co -1.83 -3.23 -9.64; Co -1.87 3.21 -9.64; Co 3.72 0.02 -9.64; Co -3.77 0.05 -9.74; Si -7.51 0.00 -7.42; Si -5.62 -1.06 -8.90; Si 5.64 -1.08 -8.91; Si -2.09 1.16 10.35; Si 0.05 -2.39 10.35; Si 2.05 1.23 10.35; Co 0.00 0.00 10.65; Ru 5.64 -1.08 8.99; Si -1.88 1.06 -10.54; Si 0.03 -2.16 -10.54; Si 1.86 1.10 -10.54; Ru 8.53 -2.41 6.38; Si 3.65 -2.35 10.32; Si -3.76 -2.17 -10.35; Co 3.79 -0.10 10.81; Co -5.67 3.22 -9.74; Si 5.54 1.28 10.32; Si -5.63 1.09 10.33; Si -3.75 4.34 -10.35; Si -7.50 2.14 -8.91; Co -3.78 0.06 11.22; Co 1.85 -3.31 11.22; Co 1.95 3.26 11.22; Ru 8.38 -0.77 8.42; Si -1.85 -1.07 11.77; Si 0.00 2.14 11.77; Si 1.86 -1.07 11.77; Si -5.63 1.09 -10.59; Co -7.47 -0.01 -9.74; Si -1.85 -3.21 -11.87; Si -1.84 3.21 -11.87; Si 3.71 -0.01 -11.87; Co 5.72 -3.18 10.81; Si 7.74 -2.18 10.32; Si 5.64 -1.08 11.78; Co 7.42 0.03 10.81; Si -9.39 1.09 -10.35"}, "run_times": ["relaxations with the learned potential PET-MAD, which propose the guest's sites, 3 runs (96 to 157 atoms): 124 to 228 s each on 16 vCPUs (AMD EPYC, Intel Xeon).", "r²SCAN relaxation, 10 runs (96 to 157 atoms): 70 to 1,020 s each on 8 vCPUs (AMD EPYC, Intel Xeon).", "r²SCAN single point, with a search for lower electronic states, in the DFT code, 2 runs (96 atoms): 477 to 877 s each on 8 vCPUs (AMD EPYC, Intel Xeon).", "PBEsol stresses of the perfect crystal, for its lattice, in the DFT code (3 atoms): 6 s on 16 vCPUs (AMD EPYC).", "PBEsol single point, with a search for lower electronic states, in the DFT code, 2 runs (96 atoms): 176 to 286 s each on 8 vCPUs (AMD EPYC, Intel Xeon).", "RPBE stresses of the perfect crystal, for its lattice, in the DFT code (3 atoms): 6 s on 16 vCPUs (AMD EPYC).", "RPBE single point, with a search for lower electronic states, in the DFT code, 2 runs (96 atoms): 163 to 180 s each on 8 vCPUs (AMD EPYC).", "r²SCAN single point, with a search for lower electronic states, in the DFT code, 5 runs (157 atoms): 720 to 1,864 s each on 16 vCPUs (AMD EPYC).", "PBEsol single point, with a search for lower electronic states, in the DFT code, 2 runs (157 atoms): 371 to 888 s each on 16 vCPUs (Intel Xeon).", "PBEsol single point, with a search for lower electronic states, in the DFT code (157 atoms): 26 s on one H200.", "RPBE single point, with a search for lower electronic states, in the DFT code, 2 runs (157 atoms): 348 to 1,054 s each on 16 vCPUs (Intel Xeon).", "RPBE single point, with a search for lower electronic states, in the DFT code (157 atoms): 28 s on one H200.", "r²SCAN relaxation (157 atoms): 15 s on one H200.", "r²SCAN relaxation, 7 runs (157 atoms): 261 to 524 s each on 16 vCPUs (AMD EPYC, Intel Xeon).", "r²SCAN relaxation (157 atoms): 18 s on one H100.", "r²SCAN single point, with a search for lower electronic states, in the DFT code, 3 runs (157 atoms): 74 to 94 s each on one H100.", "PBEsol single point, with a search for lower electronic states, in the DFT code, 3 runs (157 atoms): 33 s each on one H100.", "RPBE single point, with a search for lower electronic states, in the DFT code, 3 runs (157 atoms): 31 to 35 s each on one H100."]}